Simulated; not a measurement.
{"formula": "CsMoO2Cl3", "space_group": "Imma", "property": "spin–orbit splittings at the band edges", "method": {"name": "r²SCAN with spin–orbit coupling", "program": "dft", "known_error": "In our tests on 11 semiconductors with no atom heavier than tellurium, r²SCAN's split-off energies were typically 5% under the measured ones (in Carrier and Wei, arXiv:cond-mat/0403409), while its gaps are usually too narrow, and its spin splittings have had only one test against measurement (Sakano et al., arXiv:1205.3005)."}, "notes": ["The bands, and so the gap, were made self-consistent with spin–orbit coupling, with no atom moved.", "The crystal has an inversion, which with time reversal keeps every level twofold, so no band's spins are split.", "Coordinates of k are in the reciprocal axes of the conventional cell.", "The remaining notes are on the crystal's structure and ground state.", "The gap in r²SCAN+rVV10 is typically 20 to 30% too narrow, by our tests."], "structure": {"cell": {"a": 6.534, "b": 7.854, "c": 14.674}, "sites": [["Cs", "4e", 0, 0.25, 0.6285], ["Mo", "4e", 0, 0.25, 0.1103], ["O", "8i", 0.2047, 0.25, 0.0399], ["Cl", "4c", 0.25, 0.25, 0.25], ["Cl", "8h", 0, 0.0472, 0.86]], "relaxed_in": "r²SCAN+rVV10", "starting_structure": "a calculated one from the Open Quantum Materials Database"}, "values": {"r²SCAN_gap_without_the_coupling_eV": 1.92, "r²SCAN_gap_with_the_coupling_eV": 1.92, "valence_top_at": "near k = (0, 0.03, 0.86)", "conduction_bottom_at": "near k = (0, 0.49, 0.44)", "valence_spin_splitting_meV": 0, "valence_spin_splitting_coefficient_α_eV_Å": 0, "conduction_spin_splitting_meV": 0, "conduction_spin_splitting_coefficient_α_eV_Å": 0}, "ground_state": {"method": "r²SCAN+rVV10", "program": "dft", "energy_above_hull_meV_per_atom": 72, "magnetic_order": "none"}, "notes_on_the_results": {"notes": ["Without the coupling, neither edge is a threefold level that lies clear of the other bands, so no split-off energy is given."]}, "run_times": {"this_property": ["r²SCAN single point, 2 runs (14 atoms): 9 s (32 k-points) and 16 s (120 k-points) on 4 vCPUs (Intel Xeon).", "r²SCAN single point with band energies (14 atoms, 32 k-points, bands at 61 k-points): 9 s on 16 vCPUs (Intel Xeon).", "r²SCAN single point with band energies (14 atoms, 32 k-points, bands at 34 k-points): 22 s on 4 vCPUs (Intel Xeon).", "r²SCAN+SOC single point with band energies (14 atoms, 32 k-points, with a search for the band edges over many further k-points): 17 s on 16 vCPUs (Intel Xeon).", "Together these used 10 vCPU-minutes."]}}